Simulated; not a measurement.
{"formula": "FeBr2", "space_group": "P-3m1", "property": "relaxed structure and ground state", "method": {"name": "PBE", "program": "dft", "in_general": "The crystal is relaxed with density functional theory in a plane-wave PAW code, using PBE, a GGA functional, with spin. DFT starts from a learned potential's guess (PET-MAD or PET-OMat) where that lies near the starting structure, and from the starting structure too where the guess goes far. A few collinear magnetic orders are tried wherever a moment survives, and the relaxation keeps the starting symmetry unless such an order lowers it. All this is at 0 K, for perfectly ordered crystals, without zero-point energy, spin–orbit coupling, a Hubbard U or long-range dispersion forces.", "caveats": ["The ground state's runs didn't search the filling of the open d or f shell, so a state of lower energy, perhaps with a gap, may have been missed."]}, "caution": "Some of these results are doubtful; see the notes after them.", "structure": {"cell": {"a": 3.731, "c": 7.192}, "sites": [["Fe", "1a", 0, 0, 0], ["Br", "2d", "1/3", "2/3", 0.208]], "relaxed_in": "PBE", "starting_structure": "a measured one from the Crystallography Open Database", "before_relaxation": {"space_group": "P-3m1", "cell": {"a": 3.776, "c": 6.227}, "sites": [["Fe", "1a", 0, 0, 0], ["Br", "2d", "1/3", "2/3", 0.2381]]}}, "values": {"volume_Å3_per_atom": 28.9, "density_g_per_cm3": 4.13, "formation_energy_eV_per_atom": -0.433, "band_gap_eV": 0.0, "magnetic_order": "antiferromagnetic", "net_spin_moment_μB_per_formula_unit": 0.0, "largest_atomic_spin_moment_μB": 3.48}, "measured": ["Measured at an unlisted temperature: a = 3.776 Å and c = 6.227 Å (Zeitschrift für Kristallographie - New Crystal Structures 216, 510, 2001; COD 8101148). The relaxed volume is 12.8% larger. In the measured cell, the relaxed fractional coordinates put every atom within 0.19 Å of its measured place."], "notes_on_the_results": {"notes": ["Relaxed FeBr₂: space group P-3m1, 3 atoms in the primitive cell, 28.90 Å³ per atom, 4.13 g/cm³", "Neighbours: Fe has 6 Br at 2.62 Å [FeBr₆ octahedron]. Br has 3 Fe at 2.62 Å. The shortest Fe–Fe distance is 3.73 Å.", "The strongest bonds, judged by their lengths, form layers, and the shortest contact between those is Br–Br at 4.72 Å.", "DFT ends in this structure both from the starting structure and from a learned potential's guess.", "Formation energy: −0.433 eV per atom, from ferromagnetic bcc Fe (space group Im-3m) and solid Br₂ (space group Cmce).", "Magnetism: undecided, since the lowest states are too close to rank with confidence. One has a net moment of 4.0 μB per formula unit, and the results here are for another, which is antiferromagnetic, with no net moment. Spins are parallel out to 6.46 Å, and opposed in all of the Fe–Fe pairs at 7.19 Å and in none at 7.46 Å. The spins form alternating (001) layers, 7.2 Å apart. The moments within atomic spheres, whose radii are about 0.4 of each atom's shortest bond and so grow with it, are Fe ±3.48, Br ±0.16 μB.", "This is the lowest state found from 18 collinear starts. On the structure relaxed from parallel spins, rougher runs with fewer k-points give the states these energies in meV per Fe, by the share of Fe–Fe pairs that are opposed: this order (none at 3.73 Å and all at 7.26 Å), −0.8; none at 3.73 Å and half at 7.26 Å, −0.4; parallel, 0; 1/3 at 3.73 Å and all at 7.26 Å, +37. With each relaxed and with the full k-points, this state lies 0.8 meV per Fe below parallel spins. The list leaves out further states, from +37 up.", "The Fe ions lie on a symmetry axis with their d level partly filled. Uniform strains that split it led to no clearly lower state, but no run started from a Jahn–Teller distortion that alternates from ion to ion. So PBE could have missed a gap that needs such a distortion, or an order of the orbitals or charges.", "Band gap (PBE): none, so it is a metal. The density of states at the Fermi level, averaged over about 0.1 eV, is 0.85 per eV per atom."]}, "run_times": {"this_calculation": ["PBE single point, 26 runs: from 1 s (3 atoms, 243 k-points, light settings) to 33 s (6 atoms, 128 k-points, spin-polarised, light settings) on 4 vCPUs, summing to 4.2 min.", "PBE relaxation, 4 runs (spin-polarised): from 5 s (3 atoms, 196 k-points, 2 steps) to 87 s (6 atoms, 300 k-points, 13 steps) on 4 vCPUs, summing to 2.4 min.", "PBE relaxation, 4 runs (spin-polarised): from 3 s (6 atoms, 300 k-points, 2 steps) to 59 s (6 atoms, 1,620 k-points, 7 steps) on 16 vCPUs, summing to 2.1 min.", "PBE single point with band energies (6 atoms, 1,620 k-points, bands at 165 k-points, spin-polarised): 8 s on 16 vCPUs (AMD EPYC).", "Together these used 61 vCPU-minutes."]}}